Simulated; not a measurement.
{"formula": "C20H12Cd3N2O12", "space_group": "P-1", "property": "electric field gradients and quadrupole couplings", "method": {"name": "r²SCAN+rVV10", "program": "dft", "known_error": "In our tests on 74 crystals, 83 quadrupole couplings of various elements lay typically 10% from the measured ones, and within 25% four times in five, though small ones can be far off."}, "notes": ["The gradients are for atoms at rest. Vzz is the tensor's principal value of largest size. A coupling is the size of eQVzz/h, for the isotope's tabulated quadrupole moment Q (Stone, IAEA, INDC(NDS)-0833, 2021). A site's number counts its element's sites in the structure's order.", "Our tests had no ²H, and no ¹⁴N in a molecule. Where water or a CH₃, NH₃ or NH₄ group turns, a measured coupling is an average, and can be far smaller.", "The remaining notes are on the crystal's structure and ground state.", "The gap in r²SCAN+rVV10 is typically 20 to 30% too narrow, by our tests."], "caution": "Some of these results are doubtful; see the notes after them.", "values": {"sites": {"N": {"Vzz_1e21_V_per_m2": -8.31, "asymmetry": 0.23, "Vzz_axis": "at 74° to the line to its nearest atom, an H", "isotope": "14N", "quadrupole_coupling_size_MHz": 4.11, "highest_NQR_line_MHz": 3.32}, "H1": {"Vzz_1e21_V_per_m2": 2.75, "asymmetry": 0.07, "isotope": "2H", "quadrupole_coupling_size_MHz": 0.19, "highest_NQR_line_MHz": 0.146}, "H2": {"Vzz_1e21_V_per_m2": 2.7, "asymmetry": 0.08, "isotope": "2H", "quadrupole_coupling_size_MHz": 0.187, "highest_NQR_line_MHz": 0.144}, "H3": {"Vzz_1e21_V_per_m2": 2.88, "asymmetry": 0.04, "isotope": "2H", "quadrupole_coupling_size_MHz": 0.199, "highest_NQR_line_MHz": 0.152}, "H4": {"Vzz_1e21_V_per_m2": 3.48, "asymmetry": 0.15, "isotope": "2H", "quadrupole_coupling_size_MHz": 0.24, "highest_NQR_line_MHz": 0.189}, "H5": {"Vzz_1e21_V_per_m2": 2.69, "asymmetry": 0.1, "isotope": "2H", "quadrupole_coupling_size_MHz": 0.186, "highest_NQR_line_MHz": 0.144}, "H6": {"Vzz_1e21_V_per_m2": 2.77, "asymmetry": 0.07, "isotope": "2H", "quadrupole_coupling_size_MHz": 0.191, "highest_NQR_line_MHz": 0.147}, "Cd1": {"Vzz_1e21_V_per_m2": -11.5, "asymmetry": 0.91}, "Cd2": {"Vzz_1e21_V_per_m2": 4.73, "asymmetry": 0.26}, "C1": {"Vzz_1e21_V_per_m2": 2.63, "asymmetry": 0.2}, "C2": {"Vzz_1e21_V_per_m2": 2.92, "asymmetry": 0.18}, "C3": {"Vzz_1e21_V_per_m2": 2.35, "asymmetry": 0.59}, "C4": {"Vzz_1e21_V_per_m2": 2.13, "asymmetry": 0.66}, "C5": {"Vzz_1e21_V_per_m2": -2.91, "asymmetry": 0.37}, "C6": {"Vzz_1e21_V_per_m2": 3.79, "asymmetry": 0.42}, "C7": {"Vzz_1e21_V_per_m2": 3.12, "asymmetry": 0.09}, "C8": {"Vzz_1e21_V_per_m2": 4.1, "asymmetry": 0.48}, "C9": {"Vzz_1e21_V_per_m2": 4.01, "asymmetry": 0.32}, "C10": {"Vzz_1e21_V_per_m2": 3.02, "asymmetry": 0.41}, "O1": {"Vzz_1e21_V_per_m2": -11.6, "asymmetry": 0.82, "isotope": "17O", "quadrupole_coupling_size_MHz": 7.2, "highest_NQR_line_MHz": 1.96}, "O2": {"Vzz_1e21_V_per_m2": -10.4, "asymmetry": 0.9, "isotope": "17O", "quadrupole_coupling_size_MHz": 6.46, "highest_NQR_line_MHz": 1.74}, "O3": {"Vzz_1e21_V_per_m2": -10.0, "asymmetry": 0.94, "isotope": "17O", "quadrupole_coupling_size_MHz": 6.19, "highest_NQR_line_MHz": 1.65}, "O4": {"Vzz_1e21_V_per_m2": -12.3, "asymmetry": 0.52, "isotope": "17O", "quadrupole_coupling_size_MHz": 7.62, "highest_NQR_line_MHz": 2.18}, "O5": {"Vzz_1e21_V_per_m2": -10.4, "asymmetry": 0.89, "isotope": "17O", "quadrupole_coupling_size_MHz": 6.41, "highest_NQR_line_MHz": 1.73}, "O6": {"Vzz_1e21_V_per_m2": -12.8, "asymmetry": 0.64, "isotope": "17O", "quadrupole_coupling_size_MHz": 7.94, "highest_NQR_line_MHz": 2.23}}}, "structure": {"cell": {"a": 8.072, "b": 8.022, "c": 8.332, "alpha": 73.99, "beta": 81.93, "gamma": 65.85}, "sites": [["N", "2i", 0.3452, 0.2535, 0.3224], ["H", "2i", 0.1244, 0.5721, 0.1069], ["H", "2i", 0.1391, 0.1453, 0.5576], ["H", "2i", 0.3709, 0.4556, 0.6494], ["H", "2i", 0.3964, 0.1891, 0.4384], ["H", "2i", 0.4024, 0.423, 0.0972], ["H", "2i", 0.4954, 0.4274, 0.2747], ["Cd", "1a", 0, 0, 0], ["Cd", "2i", 0.3868, 0.9907, 0.2075], ["C", "2i", 0.057, 0.5055, 0.2101], ["C", "2i", 0.0629, 0.2663, 0.462], ["C", "2i", 0.1252, 0.6666, 0.5329], ["C", "2i", 0.1327, 0.4258, 0.7814], ["C", "2i", 0.1547, 0.3494, 0.3316], ["C", "2i", 0.2163, 0.7727, 0.4038], ["C", "2i", 0.2243, 0.5114, 0.6547], ["C", "2i", 0.2377, 0.267, 0.9149], ["C", "2i", 0.3578, 0.819, 0.8198], ["C", "2i", 0.4647, 0.3378, 0.2161], ["O", "2i", 0.1443, 0.8654, 0.2648], ["O", "2i", 0.1566, 0.1795, 0.0253], ["O", "2i", 0.239, 0.7713, 0.9118], ["O", "2i", 0.3409, 0.9872, 0.7581], ["O", "2i", 0.3633, 0.7737, 0.441], ["O", "2i", 0.406, 0.2256, 0.9249]], "relaxed_in": "r²SCAN+rVV10", "starting_structure": "a measured one from the Crystallography Open Database"}, "ground_state": {"method": "r²SCAN+rVV10", "program": "dft", "energy_above_hull_meV_per_atom": 169, "magnetic_order": "none"}, "notes_on_the_results": {"notes": ["By Löwdin's projections, N's p orbital along the axis of Vzz holds 1.67 electrons, and the two across it 1.22 each on average. These counts move charge from anions to cations, so they compare only between sites with like neighbours, and to about 0.03 electron. In our tests such counts followed large changes of a gradient, but not always those of about 10%.", "Where the asymmetry is near 1, Vzz's sign and axis say little."]}, "run_times": {"this_property": ["r²SCAN+rVV10 single point with electric field gradients (49 atoms, 100 k-points): 51 s on 16 vCPUs (Intel Xeon).", "r²SCAN+rVV10 single point (49 atoms, 100 k-points): 45 s on 16 vCPUs (AMD EPYC).", "Together these used 26 vCPU-minutes."]}}